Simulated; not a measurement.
{"formula": "FeTa2Se4", "space_group": "C2/m", "property": "electric field gradients and quadrupole couplings", "method": {"name": "r²SCAN", "program": "dft", "known_error": "In our tests on 74 crystals, none a known magnet or with a U, 83 quadrupole couplings lay typically 10% from the measured ones, but small ones can be far off, and in four salts with nearly degenerate d orbitals Fe's Mössbauer splittings were mostly 1.6 to 3 times too large."}, "notes": ["The gradients are for atoms at rest. Vzz is the tensor's principal value of largest size. A coupling is the size of eQVzz/h, for the isotope's tabulated quadrupole moment Q (Stone, IAEA, INDC(NDS)-0833, 2021). A site's number counts its element's sites in the structure's order.", "Spin–orbit coupling is left out, which can move the gradients at and beside Ta. In our tests it moved some heavy elements' by next to nothing, and Bi's in Bi₂Se₃ by over half.", "The gradients are those of the magnetic state, whose order, uneven filling of the orbitals or slight distortion can give a site a gradient or an asymmetry that the structure's symmetry forbids. Where it makes a site's atoms differ, the largest is given. An NQR line leaves out the hyperfine field of that order, which would split it.", "The remaining notes are on the crystal's structure and ground state.", "Without a U, r²SCAN can turn an insulating sulfide or selenide with moments into a metal, as r²SCAN did GaV₄S₈ in our tests, though most such metals had no gap in HSE06 either.", "r²SCAN can give a metal moments that are too large, or that the real one lacks, and can choose the wrong order.", "r²SCAN puts the magnetic metals Cr, Fe and Co too low in energy beside many of their compounds, so this crystal's energy above the hull may be too high."], "caution": "Some of these results are doubtful; see the notes after them.", "structure": {"cell": {"a": 13.949, "b": 3.468, "c": 6.311, "beta": 115.84}, "sites": [["Fe", "2a", 0, 0, 0], ["Ta", "4i", 0.2541, 0, 0.3159], ["Se", "4i", 0.1024, 0, 0.4443], ["Se", "4i", 0.3607, 0, 0.0242]], "relaxed_in": "r²SCAN", "starting_structure": "a guess, made by putting other elements into a known structure and scaling its cell"}, "values": {"sites": {"Fe": {"Vzz_1e21_V_per_m2": 14.3, "asymmetry": 0.45}, "Ta": {"Vzz_1e21_V_per_m2": 5.1, "asymmetry": 0.73, "Vzz_axis": "along b", "isotope": "181Ta", "quadrupole_coupling_size_MHz": 391, "highest_NQR_line_MHz": 79.0}, "Se1": {"Vzz_1e21_V_per_m2": 3.43, "asymmetry": 0.87}, "Se2": {"Vzz_1e21_V_per_m2": -2.02, "asymmetry": 0.2}}}, "ground_state": {"method": "r²SCAN", "program": "dft", "energy_above_hull_meV_per_atom": 81, "magnetic_order": "antiferromagnetic"}, "notes_on_the_results": {"notes": ["By Löwdin's projections, Ta's d orbitals hold 4.00 electrons, and dxy + dx²−y² − (dxz + dyz)/2 − dz² is +0.12, with z along the axis of Vzz. These counts move charge from anions to cations, so they compare only between sites with like neighbours, and to about 0.03 electron. A positive imbalance makes Vzz more positive, but uneven p orbitals, which aren't counted, often outweigh it.", "At Fe, Se1 and Se2, a coarser mesh of k-points may change the gradient by up to a quarter, or by 0.04 × 10²¹ V/m² where it is small.", "Where the asymmetry is near 1, Vzz's sign and axis say little."]}, "run_times": {"this_property": ["r²SCAN single point with electric field gradients, 2 runs (14 atoms, spin-polarised): 2.2 min (7×7×7 k-mesh) and 6.2 min (9×9×9 k-mesh) on 16 vCPUs (Intel Xeon).", "r²SCAN single point (14 atoms, 7×7×7 k-mesh, spin-polarised): 2.8 min on 16 vCPUs (Intel Xeon).", "Together these used 3.0 vCPU-hours."]}}